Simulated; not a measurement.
{"material": "amorphous Sn₆₂In₂₆Zn₁₂ oxide", "nominal_atomic_percent": {"In": 9.45, "O": 63.64, "Sn": 22.55, "Zn": 4.36}, "how_its_cells_were_made": "The learned potential PET-MAD-S 1.6 cooled 6 melts of about 101 atoms (starting temperature 3600 to 3800 K) at 78 to 240 K/ps, with its pressure corrected to DFT's, to 45% of their starting temperature, and then to 300 K in a few ps. VASP, in r²SCAN+rVV10 without spin, then relaxed each glass's atoms and volume at 0 K. Springs kept the hot anions from pairing. So fast a quench leaves more disorder than a real glass has, and the composition may really crystallise or unmix.", "cell": "Number 4 of 6. One cell's values scatter about the glass's.", "atoms_in_the_cell": {"In": 8, "O": 63, "Sn": 23, "Zn": 5}, "structure": {"method": "A learned potential's quench, last relaxed in r²SCAN+rVV10 by our DFT code.", "cubic_cell_side_angstrom": 10.872, "positions_angstrom": {"In": [[2.47, 8.48, 0.16], [9.75, 10.02, 5.57], [7.07, 6.17, 9.93], [9.79, 6.82, 7.96], [7.13, 3.78, 1.32], [5.38, 1.62, 6.14], [3.48, 7.4, 2.82], [5.78, 5.36, 4.56]], "O": [[0.2, 5.06, 8.83], [0.64, 7.73, 7.39], [6.54, 7.69, 4.0], [5.58, 4.95, 0.23], [5.43, 6.17, 6.68], [3.93, 2.58, 10.34], [0.41, 5.59, 3.42], [10.06, 0.98, 4.41], [1.51, 8.35, 2.06], [2.4, 2.04, 5.29], [1.89, 3.55, 0.25], [10.4, 4.84, 1.01], [1.86, 10.79, 3.82], [0.8, 1.55, 2.04], [1.01, 10.23, 6.48], [3.06, 8.5, 9.03], [10.42, 9.38, 3.72], [7.62, 9.75, 9.89], [2.22, 4.76, 6.49], [8.7, 8.47, 6.88], [7.69, 5.05, 5.46], [9.31, 3.2, 7.97], [1.99, 0.24, 8.92], [7.83, 5.8, 7.97], [8.85, 0.37, 7.13], [7.83, 10.58, 4.54], [6.31, 9.96, 2.03], [10.33, 2.07, 10.25], [5.82, 7.84, 9.21], [10.22, 10.13, 9.01], [7.37, 2.38, 5.82], [4.1, 9.06, 3.94], [3.92, 5.67, 3.77], [10.75, 3.41, 5.23], [6.97, 7.5, 0.77], [8.94, 7.29, 9.76], [10.28, 5.63, 6.25], [4.29, 8.18, 1.0], [4.84, 3.65, 5.49], [8.14, 4.44, 10.5], [3.69, 10.72, 6.24], [3.74, 5.5, 8.83], [9.88, 10.38, 1.07], [3.23, 7.86, 6.43], [9.03, 3.37, 3.25], [3.89, 1.57, 2.01], [6.18, 9.06, 6.43], [5.01, 0.0, 10.6], [5.35, 0.65, 4.29], [6.08, 3.46, 8.3], [7.04, 5.3, 2.76], [0.61, 8.29, 10.19], [9.12, 6.85, 4.08], [6.61, 2.05, 0.09], [2.05, 3.49, 3.2], [0.74, 2.14, 7.58], [9.53, 7.67, 1.63], [1.62, 7.69, 4.52], [2.06, 10.55, 0.71], [6.2, 0.58, 7.91], [6.84, 2.14, 2.67], [3.98, 2.17, 7.71], [2.69, 5.92, 1.07]], "Sn": [[2.42, 1.61, 0.59], [8.19, 1.71, 4.12], [0.81, 2.08, 4.03], [6.03, 9.61, 4.38], [10.02, 4.02, 10.16], [5.73, 0.91, 1.53], [0.41, 4.06, 7.07], [4.33, 7.35, 7.96], [5.44, 1.75, 9.32], [5.89, 9.05, 0.1], [7.79, 7.14, 2.53], [10.05, 1.21, 8.52], [7.62, 3.94, 7.17], [7.46, 9.86, 7.84], [0.62, 10.37, 2.2], [1.19, 9.29, 8.46], [3.7, 4.65, 10.63], [2.54, 9.37, 5.25], [0.01, 7.54, 3.21], [9.53, 4.9, 4.46], [2.4, 1.05, 7.15], [1.27, 4.69, 1.83], [9.57, 8.91, 10.69]], "Zn": [[7.16, 7.17, 6.41], [3.04, 4.14, 4.75], [1.69, 6.62, 6.17], [3.51, 0.97, 3.84], [4.3, 4.27, 7.34]]}}, "density": {"method": "The volume that VASP's r²SCAN+rVV10 gave after the learned potential's quench.", "known_error": "It was 4% from the measured density (root mean square) in 45 oxide glasses and dense films.", "g_per_cm3": 6.44}, "thermal_conductivity": {"method": "Calculated by the harmonic theory of Allen and Feldman, in r²SCAN+rVV10 without spin, by our plane-wave PAW DFT code. That relaxed the cell's atoms again at its volume, to 0.003 eV/Å, and found its force constants by perturbation theory, at 500 eV and Γ. They were interpolated to 4×4×4 wavevectors, with the long-ranged forces of the Born charges. A mode's diffusivity sums its couplings to the others by the heat flux, and we gave that sum's delta function a Gaussian's standard deviation of 1.1 meV, which is four spacings of the lower half of the modes. The modes have Bose–Einstein statistics, and the structure is frozen at every temperature. Anharmonicity, the long free paths of sound waves, any electrons' heat and a film's interfaces are left out.", "known_error": "It usually reads low, and it failed its check on films. For about 55 bulk oxide glasses at room temperature, it gave a median 0.8 of the measured value, and 0.65 to 1.1 for eight in ten. About a quarter of those were measured as diffusivities, which we multiplied by our own heat capacities. For 19 oxide and nitride films the median was 0.8 too, but that range was 0.5 to 1.6, and it predicted the changes between one laboratory's films no better than assuming none. In–Zn and In–Ga–Zn oxides read 0.45 to 0.75, and no oxide of Hf or Zr could be checked. Other temperatures are nearly unchecked, and the cold values can be much lower still, as Si₃N₄'s was at 100 K.", "at_300_k_w_per_m_k": 0.783, "along_x_y_and_z_at_300_k_w_per_m_k": [0.711, 0.849, 0.788], "by_temperature_w_per_m_k": {"100 K": 0.436, "150 K": 0.574, "200 K": 0.669, "250 K": 0.736, "300 K": 0.783, "400 K": 0.841, "500 K": 0.872, "600 K": 0.891}}, "dielectric_response": {"method": "Perturbation theory in r²SCAN+rVV10 by our DFT code, on a shifted 2×2×2 mesh, with the ions' part from the harmonic modes at Γ. One soft mode can dominate that part in a cell.", "known_error": "These weren't themselves checked against measurements. In 356 oxide cells both constants were a median 2% above those of a method in VASP, whose static constant erred by about 25% against measured oxides. That one was 1.6 to 1.8 times too high for five of nine films with much La or Zr, and only 0.4 to 0.6 of the four highest measured constants, those of Nb₂O₅, SrTa₂O₆, LaLuO₃ and a bismuth borate.", "electronic_dielectric_constant": 4.31, "static_dielectric_constant": 16.3, "mean_born_charges_e": {"In": 3.39, "O": -2.07, "Sn": 4.02, "Zn": 2.23}}, "notes_on_the_results": {"remarks": ["1 of the 6 melts showed Bragg peaks at first, and ended amorphous only when cooled again, faster."]}, "run_times": ["r²SCAN+rVV10 relaxation, perturbation theory with a field and Allen–Feldman sums in our DFT code (99 atoms): 651 s on 16 vCPUs (AMD EPYC)."]}